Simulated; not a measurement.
{"formula": "K2SnBi", "space_group": "Pbcm", "property": "relaxed structure and formation energy", "method": {"name": "r²SCAN+rVV10", "program": "dft", "known_error": "On compounds with a large volume per atom in our tests, it missed measured formation enthalpies by 0.06 eV per atom and volumes by 1.7% on average. Its competing phases and elements may have used one too. Put on one zero, their energies agreed within 0.13 meV per atom in nine of ten, but about one magnetic run in fifty ended in another state."}, "notes": ["A learned potential took the relaxation's first steps, and DFT finished it. No distortion of lower symmetry was looked for, except any that an order of spins or orbitals brings, so the crystal may be unstable against one.", "The hull is built from a list of measured and predicted phases of these elements, in the same method. Most of those were relaxed by a learned potential and then loosely by DFT, which in a few left the potential's cell as it was.", "Without spin–orbit coupling, which lowers free atoms of Tl, Pb, Bi and Po, the cohesive energy is too high.", "The states at the Fermi level are averaged over about 0.1 eV.", "A label such as K1 counts that element's sites, in the structure's order.", "The formation energy is relative to bcc K, grey Sn and rhombohedral Bi.", "Our list of phases has no other structure of this formula, so none was compared."], "structure": {"cell": {"a": 6.767, "b": 13.329, "c": 6.454}, "sites": [["K", "4d", 0.1122, 0.1666, 0.25], ["K", "4d", 0.3404, 0.4907, 0.25], ["Sn", "4c", 0.5906, 0.25, 0], ["Bi", "4d", 0.159, 0.8951, 0.25]], "relaxed_in": "r²SCAN+rVV10", "before_relaxation": {"source": "a calculated one from the Materials Project", "space_group": "Pbcm", "cell": {"a": 6.816, "b": 13.446, "c": 6.588}, "sites": [["K", "4d", 0.116, 0.166, 0.25], ["K", "4d", 0.3417, 0.4915, 0.25], ["Sn", "4c", 0.5955, 0.25, 0], ["Bi", "4d", 0.1584, 0.8933, 0.25]]}}, "values": {"formation_energy_eV_per_atom": -0.459, "energy_above_hull_meV_per_atom": 0, "cohesive_energy_eV_per_atom": 2.42, "band_gap_eV": 0.0, "states_at_fermi_level_per_eV_per_atom": 0.17, "unenhanced_sommerfeld_coefficient_mJ_per_K2_per_mol_of_atoms": 0.41, "density_g_per_cm3": 4.63, "volume_Å3_per_atom": 36.39, "magnetic_order": "none", "formation_energy_with_spin_orbit_eV_per_atom": -0.455, "band_gap_with_spin_orbit_eV": 0.0, "states_at_fermi_level_with_spin_orbit_per_eV_per_atom": 0.15, "dimensions_of_bonding": 3, "is_polar": false, "nearest_neighbours_Å": {"Sn–Bi": 3.04, "K–Bi": 3.56}, "neighbours": {"K1": "4 Bi (1 at 3.56, 1 at 3.63 and 2 at 3.80 Å), 4 Sn (2 at 3.78 and 2 at 4.04 Å) and 6 K at 3.86 to 4.38 Å", "K2": "4 Bi (1 at 3.61, 1 at 3.62 and 2 at 3.77 Å), 4 Sn (2 at 3.84 and 2 at 3.97 Å) and 6 K at 3.86 to 4.38 Å", "Sn": "2 Bi at 3.04 Å, 2 Sn at 3.23 Å and 8 K at 3.78 to 4.04 Å", "Bi": "2 Sn at 3.04 Å (64° apart) and 8 K at 3.56 to 3.80 Å"}, "lowest_mixture_of_other_formulas": [{"formula": "K8SnBi4", "space_group": "Fd-3m", "share_of_atoms": 0.464, "formation_energy_eV_per_atom": -0.516, "structure_is_by_analogy": true}, {"formula": "KSnBi", "space_group": "P6_3mc", "share_of_atoms": 0.321, "formation_energy_eV_per_atom": -0.347, "structure_is_by_analogy": true}, {"formula": "KSn", "space_group": "I4_1/acd", "share_of_atoms": 0.214, "formation_energy_eV_per_atom": -0.38, "structure_is_from": "the Materials Project"}], "energy_above_that_mixture_meV_per_atom": -26}, "notes_on_the_results": {"notes": ["The values with spin–orbit coupling rest on a further run, with no atom moved. All the others leave it out. The coupling's change in the states at the Fermi level is only rough, above all near a band's edge, since its tetrahedra aren't corrected for the bands' curvature. The states vary steeply with energy near the Fermi level, so their average can be far from the density at that level itself.", "The relaxed crystal is itself among the listed phases, one from the Materials Project, and the Materials Project or the COD lists a sample in its space group.", "No moments survive from a start with parallel spins.", "It has no gap, as the valence and conduction bands overlap, by at least 0.25 eV.", "With spin–orbit coupling it has no gap, as the valence and conduction bands overlap by at least 0.17 eV. Without it there is none, as they overlap by at least 0.25 eV. The two overlaps come from different k-points, so a change in them needn't all be the coupling's."]}, "run_times": {"relaxation_and_ground_state": ["r²SCAN+rVV10 single point (16 atoms, 18 k-points, spin-polarised): 24 s on 4 vCPUs (AMD EPYC).", "r²SCAN+rVV10 single point, 2 runs (16 atoms, 64 k-points, light settings): 8 s and 12 s (spin-polarised) on 16 vCPUs (AMD EPYC).", "r²SCAN+rVV10 relaxation, 2 runs (16 atoms): 29 s (64 k-points, 8 steps) and 42 s (168 k-points, 5 steps) on 16 vCPUs (AMD EPYC).", "r²SCAN+rVV10 single point with band energies, 3 runs (16 atoms, 72 k-points): from 14 s (bands at 36 k-points) to 32 s (bands at 107 k-points) on 16 vCPUs (AMD EPYC), summing to 63 s.", "r²SCAN+rVV10 single point with density of states (16 atoms, 54 k-points, 432-point k-mesh for the density of states): 21 s on 16 vCPUs (AMD EPYC).", "r²SCAN+rVV10+SOC single point with density of states (16 atoms, 54 k-points, 432-point k-mesh for the density of states): 73 s on 16 vCPUs (AMD EPYC).", "r²SCAN+rVV10+SOC single point with band energies (16 atoms, 54 k-points, bands at 11 k-points): 27 s on 16 vCPUs (AMD EPYC).", "Together these used 75 vCPU-minutes."]}}